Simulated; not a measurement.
{"material": "amorphous SiO₂/largely crystalline HfO₂ with an oxide layer of 75% Nb and 25% Sr", "family": "dipole layers between amorphous silica and largely crystalline hafnia", "design": {"dopant": "Sr", "codopant": "Nb", "share": 75}, "added_cations_1e14_per_cm2": {"Nb": 5.44, "Sr": 1.81}, "method": "Learned potentials made this structure. NEP89 quenched the two films, and PET-MAD relaxed them, and then, with every mass set to 25 u, melted the middle of the stack at 5000 K, held it at 3200 K for 4.5 ps, cooled it to 1400 K in 9 ps and then to 100 K, and relaxed it. r²SCAN at 500 eV (PAW, Γ point, dipole correction) then relaxed it for up to 12 steps, towards 0.12 eV/Å. Atoms tagged 0 stayed where the potentials put them, and those tagged 2 moved as one body. The undoped stacks' and crystalline oxides' values were calculated beforehand in the DFT code, with the same PAW files. A threshold shift is the vacuum step of a blank, which is the same stack with a layer of HfO₂, less this stack's.", "check_against_measurements": "This method missed its check: for six elements, differences between mean shifts were 0.32 V off, where 0.25 was allowed and predicting no change gives 0.44. That supports a large change's direction, and not its size. The other quantities are unchecked. No measured shift was compared for Nb. Measured with Sr alone, in other stacks: the most negative of five caps of unknown dose (Kirsch et al., Applied Physics Letters, 2008), whose shifts were 0.25 to 0.6 V in size (Sivasubramani et al., VLSI Symposium 2007).", "limits": "There is no silicon channel, gate metal or fixed charge, and the layer was put at the interface by hand. The potentials have no explicit long-range electrostatics. PET-MAD's energies favour large dipoles more than r²SCAN's do, so it probably exaggerates differences between layers. The slab's free faces can set its gap. The melt's height is fixed by an assumed volume for each oxide, which the added thickness mostly repeats.", "note": "This is one small glass. Its step scatters from glass to glass by 0.6 to 1.2 V, depending on the layer, so only the mean of many is a prediction. A state's shares are as the DFT code divides it among the atoms, and another division would give other shares.", "zero_of_the_shifts": "The blank only adds HfO₂ to HfO₂, which should shift nothing, yet its vacuum step lies 0.26 ± 0.05 V from that of the stack with no layer, for an unknown cause. So the zero of these shifts is unsure by about that much, and those from the blank were mostly more negative than the measured ones.", "threshold_shift_of_all_cells_V": {"mean": -0.516, "standard_error": 0.071, "cells": 128, "mean_from_the_stack_with_no_layer": -0.252}, "r2SCAN": {"vacuum_step_hafnia_less_silica_eV": -1.041, "slab_gap_eV": 3.208, "highest_filled_state_shares": {"Si": 0.0, "O": 0.95, "Hf": 0.05, "Nb": 0.0, "Sr": 0.0}, "lowest_empty_state_shares": {"Si": 0.0, "O": 0.31, "Hf": 0.04, "Nb": 0.64, "Sr": 0.0}, "threshold_shift_V": -0.331, "largest_force_left_eV_per_angstrom": 0.096, "dopants": {"Nb": {"effective_coordination_number": 5.05, "oxygen_bond_angstrom": 1.946, "share_of_its_oxygens_on_Si": 0.15, "share_of_its_oxygens_on_Hf": 0.67}, "Sr": {"effective_coordination_number": 3.92, "oxygen_bond_angstrom": 2.509, "share_of_its_oxygens_on_Si": 0.22, "share_of_its_oxygens_on_Hf": 0.33}}, "Si_O_Si_bridges": 46, "oxygens_on_one_Si": 5, "O_O_bonds": 0}, "structure_from_the_learned_potentials": {"cell_angstrom": [10.5, 10.5, 30.0], "elements": "Si Si Si O Si O Si O O O O Si Si Si Si O O Si O Si Si O O Si O Si O O Si O O Si O Si O Si Si O Si Si Si O O O O O O O O Si O O O O Si O O O O O O O O O O O O O O O O O O Hf Hf O O O O O O O O O Hf O O O O O O O O Hf O O O Hf O Hf O O Hf O Hf Hf Hf O O O Hf O O Hf Hf O O Hf O O Hf Hf O O O Hf Hf O O Hf Hf O Hf O O O O Hf Hf O O Hf O O O O O Nb O O O O O O O O Nb O Sr Nb O Nb O O O Sr Nb O Nb", "tags": "1011110001110111010111011010011010000100011100000101010010010000010101112111121121112221222121112212112211222222221122221121211112112121121212211111111111111111111111111", "positions_angstrom": [[2.686, 6.689, 11.684], [4.583, 10.281, 6.38], [5.553, 6.18, 11.343], [0.745, 0.701, 11.049], [0.041, 8.462, 12.442], [8.221, 3.735, 10.347], [7.96, 3.932, 8.766], [3.571, 0.845, 5.622], [2.392, 4.998, 7.884], [4.56, 2.331, 11.88], [5.804, 6.905, 9.922], [8.494, 6.247, 12.049], [2.43, 1.911, 6.139], [2.219, 0.99, 11.544], [4.487, 3.288, 10.577], [4.202, 0.193, 14.94], [4.439, 0.126, 7.983], [1.811, 3.879, 11.484], [9.932, 1.533, 7.639], [9.285, 3.551, 11.524], [9.68, 0.651, 11.449], [4.274, 6.826, 12.196], [4.771, 2.489, 9.161], [0.658, 8.992, 15.586], [5.337, 4.611, 10.966], [3.667, 1.329, 8.785], [2.981, 6.525, 10.088], [2.744, 3.464, 5.711], [8.448, 7.494, 6.937], [9.46, 7.239, 12.855], [3.371, 3.056, 14.99], [3.612, 7.319, 6.667], [2.09, 5.242, 12.338], [7.721, 10.218, 6.199], [0.664, 5.128, 6.019], [2.115, 6.365, 8.716], [6.062, 6.389, 8.406], [9.277, 2.079, 12.198], [2.249, 4.91, 6.26], [8.604, 1.15, 8.492], [9.87, 1.815, 6.035], [2.923, 3.752, 10.344], [10.324, 8.423, 10.7], [8.762, 6.38, 10.444], [9.361, 3.34, 5.698], [0.924, 1.578, 5.57], [7.606, 2.42, 8.307], [9.434, 7.773, 8.215], [8.337, 8.736, 5.897], [9.91, 7.276, 9.673], [4.711, 6.505, 7.546], [3.054, 0.83, 10.177], [7.852, 10.403, 7.811], [9.573, 9.904, 12.443], [9.651, 4.77, 6.441], [9.295, 4.494, 8.014], [0.625, 6.276, 9.307], [6.132, 10.405, 5.854], [3.072, 6.178, 5.611], [8.937, 4.733, 12.601], [4.128, 8.732, 6.081], [7.008, 7.414, 7.631], [8.808, 6.131, 6.107], [6.715, 4.896, 8.395], [2.352, 7.602, 7.677], [0.602, 8.756, 14.017], [8.712, 0.802, 5.455], [1.672, 7.812, 12.136], [2.51, 1.845, 7.766], [8.884, 0.742, 10.032], [6.881, 6.465, 12.27], [0.295, 3.83, 10.968], [8.59, 1.668, 24.471], [3.154, 6.855, 20.397], [2.83, 10.468, 20.5], [4.398, 8.723, 20.749], [4.413, 1.609, 20.831], [8.559, 3.419, 22.517], [1.832, 8.606, 20.83], [9.512, 4.171, 18.765], [0.905, 8.654, 24.545], [8.877, 1.62, 18.425], [4.748, 1.686, 17.131], [7.534, 7.517, 15.734], [4.714, 5.157, 23.001], [8.593, 8.661, 24.481], [8.557, 10.408, 22.525], [4.973, 8.962, 17.1], [5.834, 3.41, 22.705], [3.344, 1.661, 24.483], [8.562, 6.919, 22.515], [9.764, 6.936, 18.823], [0.589, 6.913, 22.715], [3.067, 3.192, 17.254], [10.376, 7.769, 16.38], [6.984, 8.205, 20.057], [3.345, 8.652, 24.471], [7.303, 6.91, 24.097], [5.671, 2.209, 14.15], [9.97, 5.165, 23.002], [9.603, 9.776, 18.678], [1.851, 1.592, 20.852], [7.298, 3.414, 24.097], [3.31, 6.89, 22.523], [8.361, 6.667, 20.351], [8.452, 0.177, 20.186], [9.97, 8.66, 23.014], [3.304, 10.414, 22.526], [3.305, 3.401, 22.517], [3.343, 5.148, 24.477], [9.97, 1.662, 23.009], [0.903, 1.663, 24.539], [0.9, 5.162, 24.535], [7.301, 10.412, 24.105], [0.182, 0.904, 17.614], [4.474, 5.23, 20.815], [0.582, 3.412, 22.719], [2.054, 10.408, 24.114], [6.154, 8.658, 24.529], [0.583, 10.41, 22.731], [8.447, 3.366, 20.385], [5.68, 5.078, 19.036], [6.149, 5.161, 24.526], [4.67, 6.939, 18.914], [8.59, 5.169, 24.468], [0.821, 5.136, 18.677], [2.83, 3.259, 20.525], [9.674, 5.169, 20.954], [7.121, 1.741, 20.57], [2.053, 6.904, 24.108], [8.617, 3.265, 17.211], [7.345, 6.249, 18.236], [4.713, 1.662, 23.007], [9.655, 8.606, 20.86], [6.151, 1.667, 24.53], [1.748, 7.096, 18.832], [4.221, 3.399, 19.028], [4.721, 8.656, 23.004], [5.607, 1.667, 19.143], [5.829, 10.411, 22.72], [1.472, 10.148, 18.882], [2.054, 3.408, 24.106], [5.835, 6.906, 22.706], [1.941, 5.153, 20.401], [9.291, 5.184, 16.326], [2.036, 2.512, 12.4], [2.227, 9.194, 16.154], [8.704, 6.841, 16.898], [2.975, 0.264, 12.75], [10.267, 2.565, 16.398], [1.655, 3.194, 18.791], [9.637, 1.675, 20.889], [6.674, 10.391, 18.943], [7.117, 5.064, 20.525], [7.277, 3.544, 15.769], [1.8, 4.818, 16.919], [5.474, 8.803, 19.08], [5.447, 5.273, 14.327], [0.559, 4.376, 14.885], [3.678, 10.432, 16.709], [6.862, 3.349, 18.618], [0.487, 8.541, 19.407], [2.23, 1.298, 16.982], [4.782, 4.563, 16.957], [4.125, 10.44, 18.877], [5.335, 7.617, 14.867], [3.967, 1.75, 13.684], [10.383, 10.332, 16.05], [5.526, 3.828, 15.34]]}, "structure_after_r2SCAN": {"cell_angstrom": [10.5, 10.5, 30.0], "elements": "Si Si Si O Si O Si O O O O Si Si Si Si O O Si O Si Si O O Si O Si O O Si O O Si O Si O Si Si O Si Si Si O O O O O O O O Si O O O O Si O O O O O O O O O O O O O O O O O O Hf Hf O O O O O O O O O Hf O O O O O O O O Hf O O O Hf O Hf O O Hf O Hf Hf Hf O O O Hf O O Hf Hf O O Hf O O Hf Hf O O O Hf Hf O O Hf Hf O Hf O O O O Hf Hf O O Hf O O O O O Nb O O O O O O O O Nb O Sr Nb O Nb O O O Sr Nb O Nb", "tags": "1011110001110111010111011010011010000100011100000101010010010000010101112111121121112221222121112212112211222222221122221121211112112121121212211111111111111111111111111", "positions_angstrom": [[2.695, 6.7, 11.66], [4.583, 10.281, 6.38], [5.564, 6.188, 11.334], [0.74, 0.612, 11.159], [0.018, 8.474, 12.406], [8.21, 3.737, 10.346], [7.96, 3.932, 8.766], [3.571, 0.845, 5.622], [2.392, 4.998, 7.884], [4.59, 2.31, 11.81], [5.813, 6.912, 9.914], [8.517, 6.238, 12.026], [2.43, 1.911, 6.139], [2.219, 0.994, 11.554], [4.497, 3.305, 10.55], [4.473, 0.146, 14.772], [4.439, 0.126, 7.983], [1.819, 3.878, 11.418], [9.932, 1.533, 7.639], [9.294, 3.541, 11.502], [9.655, 0.632, 11.463], [4.286, 6.865, 12.148], [4.771, 2.489, 9.161], [0.749, 9.132, 15.494], [5.347, 4.618, 10.972], [3.667, 1.329, 8.785], [2.994, 6.53, 10.068], [2.744, 3.464, 5.711], [8.448, 7.494, 6.937], [9.491, 7.215, 12.83], [3.472, 3.078, 14.802], [3.612, 7.319, 6.667], [2.106, 5.234, 12.289], [7.721, 10.218, 6.199], [0.664, 5.128, 6.019], [2.115, 6.365, 8.716], [6.062, 6.389, 8.406], [9.282, 2.079, 12.188], [2.249, 4.91, 6.26], [8.604, 1.15, 8.492], [9.87, 1.815, 6.035], [2.942, 3.777, 10.294], [10.338, 8.434, 10.674], [8.778, 6.376, 10.424], [9.361, 3.34, 5.698], [0.924, 1.578, 5.57], [7.606, 2.42, 8.307], [9.434, 7.773, 8.215], [8.337, 8.736, 5.897], [9.92, 7.278, 9.663], [4.711, 6.505, 7.546], [3.001, 0.84, 10.152], [7.852, 10.403, 7.811], [9.447, 9.858, 12.398], [9.651, 4.77, 6.441], [9.295, 4.494, 8.014], [0.63, 6.272, 9.309], [6.132, 10.405, 5.854], [3.072, 6.178, 5.611], [8.963, 4.728, 12.576], [4.128, 8.732, 6.081], [7.008, 7.414, 7.631], [8.808, 6.131, 6.107], [6.715, 4.896, 8.395], [2.352, 7.602, 7.677], [0.583, 8.828, 13.945], [8.712, 0.802, 5.455], [1.661, 7.795, 12.117], [2.51, 1.845, 7.766], [8.908, 0.753, 10.023], [6.908, 6.473, 12.239], [0.294, 3.829, 10.923], [8.537, 1.627, 24.202], [3.144, 6.826, 20.112], [2.838, 10.436, 20.226], [4.399, 8.694, 20.495], [4.377, 1.57, 20.568], [8.507, 3.378, 22.248], [1.818, 8.58, 20.542], [9.52, 4.229, 18.515], [0.852, 8.613, 24.275], [8.903, 1.728, 18.185], [4.85, 1.669, 16.912], [7.708, 7.585, 15.457], [4.662, 5.115, 22.732], [8.541, 8.619, 24.211], [8.504, 10.366, 22.256], [5.102, 8.935, 16.893], [5.781, 3.368, 22.435], [3.291, 1.62, 24.214], [8.51, 6.877, 22.246], [9.811, 6.921, 18.624], [0.537, 6.872, 22.446], [3.147, 3.193, 17.006], [10.49, 8.003, 16.438], [7.039, 8.243, 19.86], [3.293, 8.61, 24.202], [7.251, 6.868, 23.828], [5.832, 2.306, 14.024], [9.917, 5.123, 22.733], [9.66, 9.89, 18.482], [1.815, 1.546, 20.523], [7.246, 3.373, 23.828], [3.258, 6.849, 22.254], [8.382, 6.631, 20.108], [8.432, 0.112, 19.973], [9.917, 8.618, 22.745], [3.252, 10.372, 22.257], [3.252, 3.36, 22.248], [3.291, 5.106, 24.208], [9.918, 1.621, 22.74], [0.85, 1.621, 24.27], [0.848, 5.121, 24.266], [7.249, 10.37, 23.836], [0.288, 1.066, 17.502], [4.44, 5.196, 20.547], [0.529, 3.371, 22.449], [2.002, 10.366, 23.845], [6.102, 8.616, 24.26], [0.53, 10.368, 22.462], [8.46, 3.322, 20.094], [5.687, 5.061, 18.796], [6.096, 5.119, 24.257], [4.704, 6.926, 18.678], [8.538, 5.127, 24.199], [0.845, 5.156, 18.321], [2.785, 3.225, 20.25], [9.645, 5.125, 20.707], [7.118, 1.728, 20.333], [2.001, 6.863, 23.839], [8.671, 3.347, 16.954], [7.402, 6.315, 17.979], [4.66, 1.62, 22.738], [9.66, 8.59, 20.58], [6.098, 1.626, 24.261], [1.795, 7.089, 18.534], [4.221, 3.37, 18.798], [4.669, 8.614, 22.735], [5.644, 1.66, 18.915], [5.776, 10.37, 22.451], [1.558, 10.11, 18.565], [2.001, 3.367, 23.837], [5.783, 6.865, 22.437], [1.924, 5.118, 20.066], [9.546, 5.322, 16.175], [2.035, 2.525, 12.332], [2.361, 9.247, 15.924], [8.794, 6.93, 16.701], [3.042, 0.282, 12.72], [10.34, 2.672, 16.182], [1.614, 3.14, 18.468], [9.627, 1.631, 20.628], [6.709, 10.389, 18.697], [7.109, 5.048, 20.25], [7.395, 3.912, 15.51], [1.94, 4.829, 16.644], [5.527, 8.774, 18.855], [5.373, 5.437, 14.15], [0.684, 4.398, 14.638], [3.802, 10.436, 16.533], [6.875, 3.346, 18.351], [0.503, 8.545, 19.105], [2.355, 1.307, 16.742], [4.86, 4.557, 16.765], [4.186, 10.401, 18.631], [5.499, 7.846, 14.604], [4.13, 1.723, 13.618], [10.553, 10.522, 15.905], [5.616, 3.978, 15.105]]}, "run_times": ["melt and quench of 2 cells with the learned potential PET-MAD, 64 runs (169 atoms): 2,205 to 4,944 s each on 4 vCPUs (AMD EPYC, Intel Xeon).", "r²SCAN relaxation, 128 runs (169 atoms): 111 to 1,099 s each on 16 vCPUs (AMD EPYC, Intel Xeon).", "HSE06 single point, 4 runs (169 atoms): 455 to 618 s each on 16 vCPUs (AMD EPYC)."]}